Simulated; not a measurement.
{"formula": "Rb3CdNi2F9", "space_group": "P-3m1", "property": "altermagnetism and spin splitting", "method": {"name": "r²SCAN+U (U = 2.4 eV on Ni)", "program": "dft", "known_error": "Its classing of a given order agreed with a second analysis for all 137 antiferromagnets in our tests, so it is as sure as the calculated order and structure."}, "notes": ["In the calculated order, spins are opposed in all of the Ni–Ni pairs at 4.10 Å and in none at 5.91 Å. The real crystal's pattern can be another.", "The remaining notes are on the crystal's structure and ground state.", "In our tests on five chlorides and bromides, the gap in r²SCAN with a U was up to 1.5 eV too narrow. We have tested no fluoride, whose gap may be several eV too narrow.", "r²SCAN+U can choose the wrong magnetic order, or give one to a crystal that really has none."], "values": {"is_altermagnet": false, "largest_spin_moment_within_a_sphere_μB": 1.75}, "structure": {"cell": {"a": 5.908, "c": 7.259}, "sites": [["Rb", "1a", 0, 0, 0], ["Rb", "2d", "1/3", "2/3", 0.3296], ["Cd", "1b", 0, 0, 0.5], ["Ni", "2d", "1/3", "2/3", 0.8432], ["F", "3e", 0.5, 0, 0], ["F", "6i", 0.175, 0.825, 0.6795]], "relaxed_in": "r²SCAN+U (U = 2.4 eV on Ni)", "starting_structure": "a calculated one from the Alexandria database"}, "ground_state": {"method": "r²SCAN+U", "program": "dft", "energy_above_hull_meV_per_atom": 0, "magnetic_order": "antiferromagnetic"}, "notes_on_the_results": {"notes": ["It isn't an altermagnet, since an inversion takes one spin's atoms to the other's, which makes the two spins' bands the same at every k-point. None of the orders that were searched is one."]}}